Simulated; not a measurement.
{"formula": "C10H10Br2HgN6O2", "space_group": "P-1", "property": "relaxed structure and formation energy", "method": {"name": "r²SCAN+rVV10", "program": "dft", "known_error": "On molecular and organic crystals with hydrogen in our tests, none with a Hubbard U, it put 14 formation energies 0.1 eV per atom below their measured enthalpies, and made volumes 5% too small, on average. Its competing phases and elements may have used any of our builds. Put on one zero, their energies agreed within 0.13 meV per atom in nine of ten, but about one magnetic run in fifty ended in another state."}, "notes": ["The values with spin–orbit coupling rest on a further run, with no atom moved. All the others leave it out.", "The hull is built from a list of measured and predicted phases of these elements, in the same method. Most of those were relaxed by a learned potential and then loosely by DFT, which in a few left the potential's cell as it was.", "The formation energy leaves out zero-point energy, which matters with so much hydrogen, and in our tests those of compounds rich in N–H bonds lay 0.06 to 0.19 eV per atom below their measured enthalpies.", "An organic compound can lie far above the hull and still keep, since its bonds change only over high barriers.", "The groups are judged by their atoms' distances, and leave out bonds to metals.", "A label such as C1 counts that element's sites, in the structure's order.", "Our list of phases has no other structure of this formula, so none was compared.", "The gap in r²SCAN+rVV10 is typically 20 to 30% too narrow, by our tests."], "structure": {"cell": {"a": 3.863, "b": 6.404, "c": 14.736, "alpha": 102.13, "beta": 93.23, "gamma": 98.31}, "sites": [["Hg", "1a", 0, 0, 0], ["C", "2i", 0.1064, 0.4814, 0.7077], ["C", "2i", 0.1039, 0.5785, 0.8016], ["C", "2i", 0.1227, 0.1423, 0.2395], ["C", "2i", 0.1258, 0.2416, 0.3331], ["C", "2i", 0.2785, 0.1362, 0.4042], ["O", "2i", 0.409, 0.9701, 0.3769], ["N", "2i", 0.0094, 0.2327, 0.1725], ["N", "2i", 0.0078, 0.4291, 0.3599], ["N", "2i", 0.2727, 0.2306, 0.4932], ["H", "2i", 0.2022, 0.3285, 0.6874], ["H", "2i", 0.1954, 0.5049, 0.8565], ["H", "2i", 0.1575, 0.3635, 0.5128], ["H", "2i", 0.2169, -0.0108, 0.2189], ["H", "2i", 0.3842, 0.1629, 0.5426], ["Br", "2i", 0.3769, 0.749, 0.0586]], "relaxed_in": "r²SCAN+rVV10", "before_relaxation": {"source": "a measured one from the Crystallography Open Database", "space_group": "P-1", "cell": {"a": 3.963, "b": 6.516, "c": 15.039, "alpha": 101.78, "beta": 93.42, "gamma": 95.21}, "sites": [["Hg", "1a", 0, 0, 0], ["C", "2i", 0.098, 0.4807, 0.7086], ["C", "2i", 0.1, 0.579, 0.799], ["C", "2i", 0.129, 0.1448, 0.2407], ["C", "2i", 0.138, 0.2438, 0.3329], ["C", "2i", 0.29, 0.1363, 0.4029], ["O", "2i", 0.414, 0.971, 0.3783], ["N", "2i", 0.0148, 0.235, 0.1752], ["N", "2i", 0.019, 0.4278, 0.3588], ["N", "2i", 0.279, 0.2309, 0.4885], ["H", "2i", 0.1785, 0.3494, 0.6936], ["H", "2i", 0.1844, 0.5124, 0.8434], ["H", "2i", 0.1883, 0.3471, 0.5017], ["H", "2i", 0.2049, 0.0123, 0.2252], ["H", "2i", 0.3633, 0.1766, 0.5313], ["Br", "2i", 0.3622, 0.7522, 0.0538]]}}, "values": {"formation_energy_eV_per_atom": -0.209, "energy_above_hull_meV_per_atom": 210, "cohesive_energy_eV_per_atom": 4.68, "band_gap_eV": 2.29, "gap_is_direct": true, "least_direct_gap_eV": 2.29, "density_g_per_cm3": 2.87, "volume_Å3_per_atom": 11.33, "magnetic_order": "none", "formation_energy_with_spin_orbit_eV_per_atom": -0.208, "band_gap_with_spin_orbit_eV": 2.24, "least_direct_gap_with_spin_orbit_eV": 2.24, "covalent_groups_of_non_metals_per_formula_unit": {"C5H5N3O": 2}, "dimensions_of_bonding": 1, "is_polar": false, "nearest_neighbours_Å": {"N–H": 1.01, "C–H": 1.08, "C–O": 1.24, "C–N": 1.33, "Hg–Br": 2.56}, "neighbours": {"Hg": "4 Br (2 at 2.56 and 2 at 2.97 Å) and 2 N at 2.66 Å", "C1, C2 and C3": "1 H at 1.08 to 1.09 Å, 1 N at 1.33 Å and 1 C at 1.39 Å (N–C–C 121 to 122°)", "C4": "1 N at 1.34 Å and 2 C at 1.39 and 1.50 Å", "C5": "1 O at 1.24 Å, 1 N at 1.33 Å (O–C–N 124°) and 1 C at 1.50 Å", "O": "1 C at 1.24 Å", "N1": "2 C at 1.33 Å (118° apart) and 1 Hg at 2.66 Å", "N2": "2 C at 1.33 and 1.34 Å (117° apart)", "N3": "2 H at 1.01 and 1.03 Å (120° apart) and 1 C at 1.33 Å", "H1, H2 and H4": "1 C at 1.08 to 1.09 Å", "H3": "1 N at 1.01 Å, facing 1 N at 2.24 Å (N–H···N 141°)", "H5": "1 N at 1.03 Å, facing 1 O at 1.81 Å (N–H···O 176°)", "Br": "2 Hg at 2.56 and 2.97 Å (88° apart)"}, "shortest_distances_of_other_pairs_Å": {"Hg–Hg": 3.86}, "lowest_mixture_of_other_formulas": [{"formula": "NH4Br", "space_group": "P-43m", "share_of_atoms": 0.387, "formation_energy_eV_per_atom": -0.6, "structure_is_from": "the Materials Project"}, {"formula": "C3H3O3N3", "space_group": "C2/c", "share_of_atoms": 0.258, "formation_energy_eV_per_atom": -0.711, "structure_is_from": "the Materials Project"}, {"formula": "C", "share_of_atoms": 0.258}, {"formula": "N2", "space_group": "P4_2/mnm", "share_of_atoms": 0.065, "formation_energy_eV_per_atom": -0.047, "structure_is_from": "the Materials Project"}, {"formula": "Hg", "share_of_atoms": 0.032}], "energy_above_that_mixture_meV_per_atom": 210}, "measured": ["Measured at 298 K: a = 3.963 Å, b = 6.516 Å, c = 15.039 Å, α = 101.78°, β = 93.42° and γ = 95.21° (Acta Crystallographica E, 2010; COD 2225144). The relaxed volume is 6.9% smaller. In the measured cell, the relaxed fractional coordinates put every atom but H within 0.10 Å of its measured place, and every H within 0.23 Å. A measured place of H is often rough, above all where it was found with X-rays, which hardly see H and put it too near the atom that it is bonded to. One Hg atom's 2 nearest Br in the measured crystal lie at a mean of 2.48 Å, and in the relaxed one the same atoms lie at a mean of 2.56 Å. Either the calculation or the measurement may be at fault, since published coordinates are often much less sure than the cell.", "Measured: volume 12.17 Å³/atom (298 K, diffraction)."], "notes_on_the_results": {"notes": ["DFT reaches this structure both by itself and after a learned potential has taken the relaxation's first steps. No distortion of lower symmetry was looked for, except any that an order of spins or orbitals brings, so the crystal may be unstable against one.", "Its volume ends 7% smaller than in the measured structure from which it began. The calculation leaves out thermal and zero-point expansion.", "Through its 2 N and 4 Br, Hg shares edges with 2 Hg. That count leaves out C and O.", "The strongest bonds, judged by their lengths, form chains, and the shortest contact between those is O–H at 1.81 Å. Between atoms other than H it is O–N at 2.84 Å.", "The formation energy is relative to solid Hg, graphite, O₂ molecules, N₂ molecules, H₂ molecules and solid Br₂.", "No moments survive from a start with parallel spins.", "The band gap is direct, at the zone-boundary point k = (0, 0.5, −0.5). The conduction bands are as low at a point near k = (0.03, −0.47, 0.67), to within 0.01 eV. Here k is in the reciprocal axes of the conventional cell."]}, "run_times": {"relaxation_and_ground_state": ["The learned potential PET-MAD, first guess at the structure, which DFT may not use (31 atoms): 15 s on 4 vCPUs (Intel Xeon).", "r²SCAN+rVV10 single point, 3 runs (31 atoms): from 7 s (24 k-points) to 10 s (30 k-points, spin-polarised) on 16 vCPUs (AMD EPYC), summing to 26 s.", "r²SCAN+rVV10 relaxation, 5 runs (31 atoms): from 11 s (32 k-points, 2 steps) to 32 s (30 k-points, 15 steps) on 16 vCPUs (AMD EPYC), summing to 90 s.", "r²SCAN+rVV10 single point with band energies, 2 runs (31 atoms, 32 k-points): 7 s (bands at 25 k-points) and 18 s (bands at 150 k-points) on 16 vCPUs (AMD EPYC).", "r²SCAN+rVV10+SOC single point with band energies (31 atoms, 24 k-points, bands at 13 k-points): 19 s on 16 vCPUs (AMD EPYC).", "Together these used 44 vCPU-minutes."]}}